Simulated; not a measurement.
{"formula": "TiO", "space_group": "Cm", "property": "band gap", "method": {"name": "HSE06, without phonons or spin–orbit coupling", "program": "dft", "known_error": "In our tests HSE06 left no gap in two magnets that are measured to have one of about 1 eV or more."}, "notes": ["The calculation keeps the crystal's symmetry, so it could miss a gap that needs orbitals or charges to order, or atoms to pair.", "The remaining notes are on the crystal's structure and ground state.", "r²SCAN+U can choose the wrong magnetic order, or give one to a crystal that really has none.", "A U can give moments to a compound with one d electron that really has none, as it does the metal SrVO₃, and VO₂, whose ions really pair."], "caution": "Some of these results are doubtful; see the notes after them.", "values": {"band_gap_eV": 0.0, "sizes_of_the_largest_moments_within_atomic_spheres_μB": {"Ti": 0.88}}, "structure": {"cell": {"a": 9.473, "b": 4.211, "c": 8.57, "beta": 116.15}, "sites": [["Ti", "2a", 0, 0, 0], ["Ti", "2a", 0.0023, 0, 0.4845], ["Ti", "2a", 0.2261, 0, 0.3586], ["Ti", "2a", 0.4974, 0, 0.2348], ["Ti", "2a", 0.5133, 0, 0.7491], ["Ti", "2a", 0.7434, 0, 0.6395], ["Ti", "2a", 0.777, 0, 0.1262], ["O", "2a", 0.2552, 0, 0.1277], ["O", "2a", 0.2589, 0, 0.6162], ["O", "2a", 0.4908, 0, 0.4843], ["O", "2a", 0.5209, 0, 1.0055], ["O", "2a", 0.7523, 0, 0.8742], ["O", "2a", 0.7453, 0, 0.3732], ["O", "2a", 0.987, 0, 0.7361]], "relaxed_in": "r²SCAN+U (U = 1.4 eV on Ti)", "starting_structure": "a calculated one from the Open Quantum Materials Database"}, "ground_state": {"method": "r²SCAN+U", "program": "dft", "energy_above_hull_meV_per_atom": 68, "band_gap_eV": 0.0, "magnetic_order": "ferrimagnetic"}, "notes_on_the_results": {"notes": ["Those differ slightly, which adds to the error of any difference between the runs, and can by itself fail a check.", "Neither spin has a gap at the Fermi level in HSE06.", "The remaining notes are on the crystal's structure and ground state.", "Another structure of this formula, one from the Materials Project in space group P-62m, lies 56 meV per atom below the crystal.", "The lowest calculated mixture of competing phases rests on the fitted energy of Ti, with which that metal's compounds are usually off by 0.1 eV for each of its atoms, and seldom by over 0.3. Alloys and other metal-rich compounds of Ti are left out in r²SCAN+U, and one of them might lower the mixture.", "The crystal comes out as a metal with its U, which suits insulators: a U favours moments, and an order of charges or orbitals that would open a gap can be missed."]}, "run_times": {"this_property": ["HSE06 single point with band energies, 2 runs (14 atoms, 120 k-points, bands at 10 k-points, spin-polarised): 3.8 to 4.0 min each on 16 vCPUs (Intel Xeon).", "PBEsol+U single point, 3 runs (14 atoms, 25 k-points, spin-polarised): 16 to 85 s each on 4 vCPUs (Intel Xeon), summing to 2.0 min.", "PBEsol+U search for the lowest filling of the orbitals (14 atoms, 25 k-points, spin-polarised, light settings): 2.2 min on 4 vCPUs (Intel Xeon).", "PBEsol+U single point (14 atoms, 25 k-points, spin-polarised): 37 s on 4 vCPUs (Intel Xeon).", "Together these used 2.4 vCPU-hours."]}}